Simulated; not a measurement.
{"formula": "Y3Ag4Sn2Si2", "space_group": "Immm", "property": "orbital make-up of the electronic states", "method": {"name": "r²SCAN, with Löwdin's projections of the states", "program": "our DFT code", "known_error": "In our tests on 61 crystals, our DFT code and VASP agreed within 0.05 eV on a centre and 1 point on a share nine times in ten, but another choice of orbitals often changes a share by 10 to 60% of itself, and typically moves a centre by 0.1 eV, or by 0.3 for an early metal's d and 0.7 for a metal's p."}, "notes": ["Our DFT code projects the states on free atoms' orbitals, made orthogonal by Löwdin's method, and our own script averages over energy, so counts and shares are approximate.", "A shell's centre is the mean energy of the middle 80% of its filled states, over all its element's atoms, and its marks are the means around their 10% and 90% points. Its count includes its share of the bonds, so a formally empty shell has one too.", "Energies are from the Fermi level, and states are counted down to −12 eV, or −17 for Y 4d, Sn 5s, Sn 5p and Si 3p. A shell may have gaps between its marks, so its centre is a mean and needn't be a level. Weight in a distant band can pull a mark far out, and the centre too.", "Densities of states are of both spins, and are converged to about 5%, except beside narrow peaks and in dips. Those at the Fermi level are averaged over about 0.1 eV, so beside a steep edge they take in its tail.", "The rest of the states lies in shells that aren't named, such as most elements' outer s, or in no orbital, as between the atoms. Most metals' empty p shells aren't projected on, so their neighbours' counts and shares take in part of that weight.", "The d shell of Y is wide enough to take in part of the neighbours' states, so its weight in the filled states and at the Fermi level can be too high.", "These states are calculated without spin–orbit coupling, which would split Sn 5p."], "structure": {"cell": {"a": 4.445, "b": 7.075, "c": 14.873}, "sites": [["Y", "2a", 0, 0, 0], ["Y", "4j", 0.5, 0, 0.3783], ["Ag", "8l", 0, 0.3027, 0.3446], ["Sn", "4i", 0, 0, 0.2183], ["Si", "4h", 0, 0.171, 0.5]], "relaxed_in": "r²SCAN", "starting_structure": "a calculated one from the Open Quantum Materials Database"}, "values": {"filled_shells": {"Y 4d": {"electrons_per_atom": 2.1, "centre_eV": -2.4, "lower_mark_eV": -7.1, "upper_mark_eV": -0.4}, "Ag 4d": {"electrons_per_atom": 9.7, "centre_eV": -5.56, "lower_mark_eV": -6.3, "upper_mark_eV": -4.4}, "Sn 5s": {"electrons_per_atom": 1.4, "centre_eV": -7.9, "lower_mark_eV": -9.2, "upper_mark_eV": -3.0}, "Sn 5p": {"electrons_per_atom": 3.4, "centre_eV": -2.76, "lower_mark_eV": -6.1, "upper_mark_eV": -0.7}, "Si 3p": {"electrons_per_atom": 3.2, "centre_eV": -3.07, "lower_mark_eV": -6.3, "upper_mark_eV": -1.1}}, "states_at_the_fermi_level_per_eV_per_atom": 0.23, "mean_states_per_eV_per_atom_in_ranges_from_the_fermi_level": {"−1.5 to 0 eV": 0.46, "−0.3 to 0 eV": 0.26, "0 to 0.3 eV": 0.2, "0 to 1.5 eV": 0.34}, "shares_at_the_fermi_level_percent": {"Y 4d": 55, "Sn 5p": 20, "Si 3p": 8, "Ag 4d": 7, "Sn 5s": 1, "the rest": 9}, "states_at_the_fermi_level_per_eV_per_atom_of_its_element": {"Y 4d": 0.46, "Ag 4d": 0.045, "Sn 5s": 0.018, "Sn 5p": 0.26, "Si 3p": 0.097}}, "ground_state": {"method": "r²SCAN", "program": "our DFT code", "energy_above_hull_meV_per_atom": 7, "magnetic_order": "none"}, "notes_on_the_results": {"notes": ["Within 1.5 eV of the Fermi level the density of states, per eV and atom and averaged over about 0.1 eV, is highest (0.70) at −1.35 eV. Within 1.5 eV of the Fermi level it is lowest (0.19) at +0.20 eV."]}, "run_times": {"this_property": ["Our DFT code, r²SCAN single point with density of states (11 atoms, 8×8×8 k-mesh, 16×16×16 k-mesh for the density of states): 77 s on 16 vCPUs (AMD EPYC)."]}}